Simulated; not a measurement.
{"formula": "Ba2HfAs3", "space_group": "Cmcm", "property": "electric field gradients and quadrupole couplings", "method": {"name": "r²SCAN+rVV10", "program": "dft", "known_error": "In our tests on 74 crystals, 83 quadrupole couplings of various elements lay typically 10% from the measured ones, and within 25% four times in five, though small ones can be far off."}, "notes": ["The gradients are for atoms at rest. Vzz is the tensor's principal value of largest size. A coupling is the size of eQVzz/h, for the isotope's tabulated quadrupole moment Q (Stone, IAEA, INDC(NDS)-0833, 2021). A site's number counts its element's sites in the structure's order.", "Spin–orbit coupling is left out, which can move the gradients at and beside Hf. In our tests it moved some heavy elements' by next to nothing, and Bi's in Bi₂Se₃ by over half."], "caution": "Some of these results are doubtful; see the notes after them.", "structure": {"cell": {"a": 12.665, "b": 9.236, "c": 6.146}, "sites": [["Ba", "8g", 0.1494, 0.1674, 0.25], ["Hf", "4c", 0, 0.5976, 0.25], ["As", "4c", 0, 0.8696, 0.25], ["As", "8e", 0.3442, 0, 0]], "relaxed_in": "r²SCAN+rVV10", "starting_structure": "a calculated one from the Alexandria database"}, "values": {"sites": {"Ba": {"Vzz_1e21_V_per_m2": 8.84, "asymmetry": 0.31, "isotope": "137Ba", "quadrupole_coupling_size_MHz": 50.4, "highest_NQR_line_MHz": 25.6}, "Hf": {"Vzz_1e21_V_per_m2": -9.67, "asymmetry": 0.49, "isotope": "177Hf", "quadrupole_coupling_size_MHz": 788, "highest_NQR_line_MHz": 165}, "As1": {"Vzz_1e21_V_per_m2": -13.0, "asymmetry": 0.27, "Vzz_axis": "along b (towards a neighbouring Hf)", "isotope": "75As", "quadrupole_coupling_size_MHz": 97.7, "highest_NQR_line_MHz": 49.5}, "As2": {"Vzz_1e21_V_per_m2": 20.6, "asymmetry": 0.25, "Vzz_axis": "at 61° to its shortest bond (to Hf)", "isotope": "75As", "quadrupole_coupling_size_MHz": 155, "highest_NQR_line_MHz": 78.2}}}, "ground_state": {"method": "r²SCAN+rVV10", "program": "dft", "energy_above_hull_meV_per_atom": 8, "magnetic_order": "none"}, "notes_on_the_results": {"notes": ["By Löwdin's projections, As1's p orbital along the axis of Vzz holds 1.35 electrons, and the two across it 1.29 each on average; As2's p orbital along the axis of Vzz holds 1.07 electrons, and the two across it 1.36 each on average. These counts move charge from anions to cations, so they compare only between sites with like neighbours, and to about 0.03 electron. In our tests such counts followed large changes of a gradient, but not always those of about 10%.", "At Ba and Hf, a coarser mesh of k-points may change the gradient by up to a quarter, or by 0.04 × 10²¹ V/m² where it is small."]}, "run_times": {"this_property": ["r²SCAN+rVV10 single point with electric field gradients, 2 runs (12 atoms): 13 s (240 k-points) and 21 s (576 k-points) on 16 vCPUs (AMD EPYC).", "r²SCAN+rVV10 single point (12 atoms, 240 k-points): 13 s on 16 vCPUs (AMD EPYC).", "Together these used 13 vCPU-minutes."]}}